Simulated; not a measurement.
{"formula": "SrZn2Ga3", "space_group": "P6/mmm", "property": "Bader charges", "method": {"name": "r²SCAN, with Bader's analysis of the density", "program": "our DFT code", "known_error": "In our tests on over 100 crystals, our DFT code's and VASP's mean charges of an element differed by 0.01 e in the median, and by about 0.3 e at most, in perchlorates, where our DFT code's match a calculation with all the electrons."}, "notes": ["A Bader charge is not an oxidation state: in a salt it's usually smaller, and in an alloy it also counts how the atoms share the space.", "Our own script averages the atoms' charges, and gives any maximum of the density on a bond between two like atoms of a non-metal or metalloid to those atoms.", "Electrons between the atoms, as in an electride, count as an atom's unless the density has a maximum there."], "structure": {"cell": {"a": 5.712, "c": 4.145}, "sites": [["Sr", "1a", 0, 0, 0], ["Zn", "2c", "1/3", "2/3", 0], ["Ga", "3g", 0.5, 0, 0.5]], "relaxed_in": "r²SCAN", "starting_structure": "a calculated one from the Alexandria database"}, "values": {"mean_charges_e": {"Sr": 1.35, "Zn": -0.13, "Ga": -0.37}, "mean_basin_volumes_Å3": {"Sr": 19.6, "Zn": 17.0, "Ga": 21.2}}, "ground_state": {"method": "r²SCAN", "program": "our DFT code", "energy_above_hull_meV_per_atom": 126, "magnetic_order": "none"}, "run_times": {"this_property": ["Our DFT code, r²SCAN single point with Bader charges (6 atoms, 972 k-points): 29 s on 4 vCPUs (Intel Xeon)."]}}